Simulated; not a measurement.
{"formula": "Ni4Cu3Sn", "space_group": "Pmma", "property": "electric field gradients and quadrupole couplings", "method": {"name": "r²SCAN", "program": "our DFT code", "known_error": "In our tests on 74 crystals, 83 quadrupole couplings of various elements lay typically 10% from the measured ones, and within 25% four times in five, though small ones can be far off."}, "notes": ["The gradients are for atoms at rest. Vzz is the tensor's principal value of largest size. A coupling is the size of eQVzz/h, for the isotope's tabulated quadrupole moment Q (Stone, IAEA, INDC(NDS)-0833, 2021). A site's number counts its element's sites in the structure's order.", "Spin–orbit coupling is left out, which can move the gradients at and beside Sn. In our tests it moved some heavy elements' by next to nothing, and Bi's in Bi₂Se₃ by over half."], "caution": "Some of these results are doubtful; see the notes after them.", "values": {"sites": {"Ni1": {"Vzz_1e21_V_per_m2": 2.37, "asymmetry": 0.53, "isotope": "61Ni", "quadrupole_coupling_size_MHz": 9.29, "highest_NQR_line_MHz": 4.85}, "Ni2": {"Vzz_1e21_V_per_m2": -1.25, "asymmetry": 0.13, "isotope": "61Ni", "quadrupole_coupling_size_MHz": 4.88, "highest_NQR_line_MHz": 2.45}, "Cu1": {"Vzz_1e21_V_per_m2": 2.61, "asymmetry": 0.44, "Vzz_axis": "along b (towards a neighbouring Sn)", "isotope": "63Cu", "quadrupole_coupling_size_MHz": 13.9, "highest_NQR_line_MHz": 7.17}, "Cu2": {"Vzz_1e21_V_per_m2": 0.2, "asymmetry": 0.45, "Vzz_axis": "along a", "isotope": "63Cu", "quadrupole_coupling_size_MHz": 1.08, "highest_NQR_line_MHz": 0.559}, "Cu3": {"Vzz_1e21_V_per_m2": -1.62, "asymmetry": 0.05, "Vzz_axis": "along b (towards a neighbouring Cu)", "isotope": "63Cu", "quadrupole_coupling_size_MHz": 8.59, "highest_NQR_line_MHz": 4.3}, "Sn": {"Vzz_1e21_V_per_m2": -4.12, "asymmetry": 0.1}}}, "structure": {"cell": {"a": 8.298, "b": 5.334, "c": 4.303}, "sites": [["Ni", "4g", 0, 0.2364, 0], ["Ni", "4k", 0.25, 0.2363, 0.368], ["Cu", "2c", 0, 0, 0.5], ["Cu", "2e", 0.25, 0, 0.87], ["Cu", "2f", 0.25, 0.5, 0.8987], ["Sn", "2d", 0, 0.5, 0.5]], "relaxed_in": "r²SCAN", "starting_structure": "a calculated one from the Alexandria database"}, "ground_state": {"method": "r²SCAN", "program": "our DFT code", "energy_above_hull_meV_per_atom": 58, "magnetic_order": "none"}, "notes_on_the_results": {"notes": ["At Cu2, a coarser mesh of k-points changes the gradient by 9%.", "By Löwdin's projections, Cu1's d orbitals hold 9.74 electrons, and dxy + dx²−y² − (dxz + dyz)/2 − dz² is +0.03, with z along the axis of Vzz; Cu2's d orbitals hold 9.75 electrons, and dxy + dx²−y² − (dxz + dyz)/2 − dz² is +0.01, with z along the axis of Vzz; Cu3's d orbitals hold 9.76 electrons, and dxy + dx²−y² − (dxz + dyz)/2 − dz² is −0.03, with z along the axis of Vzz. These counts move charge from anions to cations, so they compare only between sites with like neighbours, and to about 0.03 electron. A positive imbalance makes Vzz more positive, but uneven p orbitals, which aren't counted, often outweigh it.", "The gradient at Ni1 and Ni2 is less sure than the known error says. In our repeats of gradients over 0.3 × 10²¹ V/m² that passed our other checks, our DFT code's and VASP's sizes differed by over a quarter at 17 of 48 sites of Ni and 12 of 44 of Ir, against 4% of all others.", "At Ni1, Ni2 and Sn, a coarser mesh of k-points may change the gradient by up to a quarter, or by 0.04 × 10²¹ V/m² where it is small."]}, "run_times": {"this_property": ["Our DFT code, r²SCAN single point with electric field gradients, 2 runs (16 atoms): 36 s (480 k-points) and 55 s (990 k-points) on 16 vCPUs (Intel Xeon).", "Our DFT code, r²SCAN single point (16 atoms, 480 k-points): 31 s on 16 vCPUs (Intel Xeon).", "Together these used 33 vCPU-minutes."]}}